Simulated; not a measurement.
{"formula": "Ca2YMn3O9", "space_group": "Pnma", "property": "band gap", "method": {"name": "HSE06, without phonons or spin–orbit coupling", "program": "dft", "known_error": "In our tests HSE06 and r²SCAN disagreed on which magnets are half-metals, as on Co₂MnSi and Co₂FeSi, and we have no test of one spin's gap against measurement."}, "notes": ["HSE06 exaggerates a metal's splitting of the spins, and can make a half-metal of one that really has no such gap, or no moments.", "The calculation keeps the crystal's symmetry, so it could miss a gap that needs orbitals or charges to order, or atoms to pair.", "The remaining notes are on the crystal's structure and ground state.", "r²SCAN+U can choose the wrong magnetic order, or give one to a crystal that really has none."], "caution": "The crystal's structure or ground state is in some doubt; see the notes after the results.", "values": {"band_gap_eV": 0.0, "gap_of_one_spin_eV": 4.26, "sizes_of_the_largest_moments_within_atomic_spheres_μB": {"Mn": 3.04}}, "structure": {"cell": {"a": 16.201, "b": 7.474, "c": 5.282}, "sites": [["Ca", "4c", 0.0165, 0.25, 0.489], ["Ca", "4c", 0.1812, 0.25, 0.0139], ["Y", "4c", 0.3518, 0.25, 0.4929], ["Mn", "4a", 0, 0, 0], ["Mn", "8d", 0.1673, 0.0012, 0.5028], ["O", "4c", 0.1601, 0.25, 0.5817], ["O", "4c", 0.3248, 0.25, 0.915], ["O", "4c", 0.4937, 0.25, 0.5781], ["O", "8d", 0.0723, 0.5485, 0.7149], ["O", "8d", 0.0986, 0.0328, 0.2095], ["O", "8d", 0.2346, 0.5457, 0.8035]], "relaxed_in": "r²SCAN+U (U = 1.7 eV on Mn)", "starting_structure": "a calculated one from the Materials Project"}, "ground_state": {"method": "r²SCAN+U", "program": "dft", "energy_above_hull_meV_per_atom": 0, "band_gap_eV": 0.0, "magnetic_order": "ferromagnetic", "kind_of_order_is_decided_in_this_method": false}, "notes_on_the_results": {"notes": ["It is a half-metal in HSE06: the minority spin has a gap of 4.26 eV, with the Fermi level about 2.2 eV above the gap's lower edge.", "In r²SCAN+U it is a half-metal too.", "The remaining notes are on the crystal's structure and ground state.", "The magnetic order is undecided, since the lowest states are too close to rank with confidence.", "The ground state's Fermi level lies about 0.7 eV above a gap of about 0.7 eV, with 4 electrons between them for every 60 atoms.", "The crystal comes out as a metal with its U, which suits insulators: a U favours moments, and an order of charges or orbitals that would open a gap can be missed."]}, "run_times": {"this_property": ["HSE06 single point with band energies, 2 runs (60 atoms, 12 k-points, bands at 13 k-points, spin-polarised): 2.8 to 7.6 min each on 32 vCPUs (AMD EPYC).", "PBEsol+U single point, 6 runs (60 atoms, 6 k-points, spin-polarised): 22 to 49 s each on 4 vCPUs, summing to 3.9 min.", "PBEsol+U search for the lowest filling of the orbitals (60 atoms, 6 k-points, spin-polarised, light settings): 70 s on 4 vCPUs (AMD EPYC).", "Together these used 5.9 vCPU-hours."]}}